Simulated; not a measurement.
{"formula": "Ca3Cu3Al8", "space_group": "C2/m", "property": "electric field gradients and quadrupole couplings", "method": {"name": "r²SCAN", "program": "dft", "known_error": "In our tests on 74 crystals, 83 quadrupole couplings of various elements lay typically 10% from the measured ones, and within 25% four times in five, though small ones can be far off."}, "notes": ["The gradients are for atoms at rest. Vzz is the tensor's principal value of largest size. A coupling is the size of eQVzz/h, for the isotope's tabulated quadrupole moment Q (Stone, IAEA, INDC(NDS)-0833, 2021). A site's number counts its element's sites in the structure's order."], "caution": "Some of these results are doubtful; see the notes after them.", "values": {"sites": {"Ca1": {"Vzz_1e21_V_per_m2": -1.7, "asymmetry": 0.05, "isotope": "43Ca", "quadrupole_coupling_size_MHz": 1.68, "highest_NQR_line_MHz": 0.36}, "Ca2": {"Vzz_1e21_V_per_m2": -0.69, "asymmetry": 0.94, "isotope": "43Ca", "quadrupole_coupling_size_MHz": 0.682, "highest_NQR_line_MHz": 0.132}, "Cu1": {"Vzz_1e21_V_per_m2": -1.34, "asymmetry": 0.38, "Vzz_axis": "at 59° to its shortest bond (to Al)", "isotope": "63Cu", "quadrupole_coupling_size_MHz": 7.12, "highest_NQR_line_MHz": 3.65}, "Cu2": {"Vzz_1e21_V_per_m2": 1.72, "asymmetry": 0.14, "Vzz_axis": "towards a neighbouring Al", "isotope": "63Cu", "quadrupole_coupling_size_MHz": 9.13, "highest_NQR_line_MHz": 4.58}, "Al1": {"Vzz_1e21_V_per_m2": -1.44, "asymmetry": 0.75, "isotope": "27Al", "quadrupole_coupling_size_MHz": 5.11, "highest_NQR_line_MHz": 1.41}, "Al2": {"Vzz_1e21_V_per_m2": 1.91, "asymmetry": 0.04, "isotope": "27Al", "quadrupole_coupling_size_MHz": 6.76, "highest_NQR_line_MHz": 2.03}, "Al3": {"Vzz_1e21_V_per_m2": 0.86, "asymmetry": 0.15, "isotope": "27Al", "quadrupole_coupling_size_MHz": 3.06, "highest_NQR_line_MHz": 0.914}, "Al4": {"Vzz_1e21_V_per_m2": -1.27, "asymmetry": 0.35, "isotope": "27Al", "quadrupole_coupling_size_MHz": 4.51, "highest_NQR_line_MHz": 1.32}}}, "structure": {"cell": {"a": 15.722, "b": 4.341, "c": 9.32, "beta": 126.1}, "sites": [["Ca", "2a", 0, 0, 0], ["Ca", "4i", 0.2874, 0, 0.2862], ["Cu", "2c", 0, 0, 0.5], ["Cu", "4i", 0.348, 0, 0.9955], ["Al", "4i", 0.1351, 0, 0.426], ["Al", "4i", 0.1466, 0, 0.8669], ["Al", "4i", 0.3451, 0, 0.7179], ["Al", "4i", 0.4955, 0, 0.3228]], "relaxed_in": "r²SCAN", "starting_structure": "a calculated one from the Alexandria database"}, "ground_state": {"method": "r²SCAN", "program": "dft", "energy_above_hull_meV_per_atom": 87, "magnetic_order": "none"}, "notes_on_the_results": {"notes": ["At Cu1, a coarser mesh of k-points changes the gradient by 10%.", "At Cu2, a coarser mesh of k-points changes the gradient by 8%.", "By Löwdin's projections, Cu1's d orbitals hold 9.69 electrons, and dxy + dx²−y² − (dxz + dyz)/2 − dz² is −0.03, with z along the axis of Vzz; Cu2's d orbitals hold 9.71 electrons, and dxy + dx²−y² − (dxz + dyz)/2 − dz² is −0.02, with z along the axis of Vzz. These counts move charge from anions to cations, so they compare only between sites with like neighbours, and to about 0.03 electron. A positive imbalance makes Vzz more positive, but uneven p orbitals, which aren't counted, often outweigh it.", "At Ca1, Ca2, Al1, Al2, Al3 and Al4, a coarser mesh of k-points may change the gradient by up to a quarter, or by 0.04 × 10²¹ V/m² where it is small.", "Where the asymmetry is near 1, Vzz's sign and axis say little."]}, "run_times": {"this_property": ["r²SCAN single point with electric field gradients, 2 runs (14 atoms): 12 s (400 k-points) and 37 s (768 k-points) on 16 vCPUs.", "r²SCAN single point (14 atoms, 400 k-points): 18 s on 16 vCPUs (AMD EPYC).", "Together these used 18 vCPU-minutes."]}}